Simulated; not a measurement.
{"formula": "Nd2Ni2Al", "space_group": "Immm", "property": "optical response and colour of a metal", "method": {"name": "r²SCAN", "program": "our DFT code", "known_error": "In our tests on 21 metals, its reflectance near 633 nm missed the measured one by 4 percentage points in the median, but by 19 to 28 in copper, TiN and AuAl₂, and in an earlier test by 38 in VN."}, "notes": ["The spectrum is that of independent particles, without local fields or spin–orbit coupling. The free electrons' damping isn't calculated, but taken as 0.1 eV. The transitions between bands are smeared by 0.1 eV, and their lifetimes, which would smooth peaks and dips, are left out.", "A reflectance is a flat surface's at normal incidence, and the colour is that of its mirror reflection in daylight. They and ε are means over polarisations. The film is free-standing and has that mean ε, and the sunlight is AM1.5G. The sphere is far smaller than the wavelength, and a value for a range is a mean over photon energy.", "The 4f electrons of Nd are held in the core, so every transition from or to them is missing.", "The lowest plasmon is taken as the first energy at which ε₁ rises through zero with an ε₂ under 2, or under 5 if that zero is sharp. The strongest peak of energy loss can lie far higher. Over 8 eV ε₁ often grazes zero, so the plasmon can be many eV wide, and another zero could have counted. Its energy hasn't been tested against measurement.", "The remaining notes are on the crystal's structure and ground state.", "Nd is calculated as trivalent, with its 4f electrons held in the core, so their moment and levels are left out. Its PAW file is pslibrary's, regenerated with an added f projector that was set by agreement with VASP."], "values": {"unscreened_plasma_energy_of_free_electrons_eV": 3.7, "least_unscreened_plasma_energy_over_polarisations_eV": 3.35, "polarisation_of_plasmon_and_onset": "along a", "lowest_plasmon_eV": 13.08, "interband_onset_eV": null, "reflectance_percent": {"450 nm": 54, "550 nm": 60, "633 nm": 58, "650 nm": 58}, "permittivity_at_633_nm": {"ε1": -2.3, "ε2": 23}, "interband_ε2": {"0.5 eV": 73, "0.75 eV": 49, "1 eV": 39, "1.25 eV": 35, "1.5 eV": 25, "2 eV": 23, "3 eV": 12, "5 eV": 6.8}, "plasmonic_quality_−ε1/ε2_at_633_nm": 0.1, "colour_CIELAB": {"L*": 81, "a*": -2, "b*": 4, "C*": 4}, "sunlight_absorbed_by_an_opaque_piece_percent": 39, "daylight_through_a_10_nm_film_percent": 21, "width_of_hyperbolic_range_eV": 0.0, "absorption_of_a_small_sphere_in_water_um2_per_um3": {"400 to 700 nm": 16, "700 to 1350 nm": 4.8}, "mean_interband_ε2_from_800_to_2500_nm": 42}, "structure": {"cell": {"a": 4.252, "b": 5.459, "c": 8.619}, "sites": [["Nd", "4i", 0, 0, 0.2997], ["Ni", "4g", 0, 0.2578, 0], ["Al", "2b", 0, 0.5, 0.5]], "relaxed_in": "r²SCAN", "starting_structure": "a calculated one from the Materials Project"}, "ground_state": {"method": "r²SCAN", "program": "our DFT code", "energy_above_hull_meV_per_atom": 3, "magnetic_order_without_4f_moments": "none"}, "notes_on_the_results": {"notes": ["The free electrons' plasma energy is 3.70 eV (4.0 along a, 3.3 along b and 3.7 along c). The plasmon is given for light polarised along a, where the crystal conducts best. With the transitions between bands, the lowest plasmon lies at 13.08 eV, where that polarisation's ε₁ rises through zero and ε₂, with the free electrons' part, is 0.66.", "For light polarised along a, the ε₂ of the transitions between bands is already over 1 at 0.3 eV, the lowest energy that is looked at, so no onset is given. A clear window, in which it stays under 1 just above the plasmon, is looked for only where the plasmon lies under 5 eV.", "At 633 nm, by axis, ε is −4.1 + 17i along a, −3.8 + 27i along b and 0.98 + 26i along c. Depending on the polarisation, it reflects 56% along a, 61% along b and 57% along c, a contrast of 5 points.", "The absorption of a small sphere of it in water has no strong, clear peak between 0.5 and 5 eV, but rises to 71 μm² per μm³ by 5 eV. The sphere's plasmon needs ε₁ near −3.5 and a small ε₂.", "From 0.68 eV to 1.21 eV, ε₁ is negative for one polarisation and positive for another, and that is the widest of several such stretches. But to count as hyperbolic it has to be larger in size than ε₂ in both, and no such range is 0.05 eV wide. Within that stretch it comes nearest at 1.00 eV, where ε is −10 + 40i along a, −5.7 + 42i along b and 6.1 + 39i along c."]}, "run_times": {"this_property": ["Our DFT code, r²SCAN single point with independent-particle optics (5 atoms, 600 k-points, 50 empty bands): 4.3 min on 4 vCPUs (AMD EPYC)."]}}